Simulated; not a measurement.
{"formula": "Sr2V2O7", "space_group": "C2/m", "property": "point defect", "of": {"defect": "interstitial H"}, "method": {"name": "DD-RSH-CAM supercell at one k-point, with the atoms held where r²SCAN left them after a search in PBEsol, and corrected for its size", "program": "Our DFT code for the hybrid's energies, with VASP 6.6.1 for the search and the defect's orbitals, our DFT code for the band gap and the permittivities, and pydefect 0.10.1 for the correction", "known_error": "This sort of defect wasn't checked systematically, but donors' levels deeper than 0.1 eV were 0.4 eV from measured ones on average, and anion vacancies' 0.2 eV. Those checks against measurement, and any on this hybrid's levels in the notes, took its energies from VASP, and weren't repeated with our DFT code's, which are used here."}, "notes": ["Charges from +1 to −1 were calculated, in a supercell of 55 atoms whose images lie 9.7 Å apart. There, at one mean-value k-point, away from Γ, VASP relaxed eleven defect structures with PBEsol, and then, with r²SCAN, the best at each charge that the defect held. A relaxation stops, often at its first step in the second functional, once it is predicted to gain under 4 meV more in the first or 8 meV in the second, and that gain is counted. One that runs out of steps may have up to 50 meV left. The size correction (after Kumagai and Oba) uses a static permittivity of 7.9 to 9.2 by axis.", "Only its likeliest places were calculated, so a lower one may have been missed. Only the nearest neighbours are listed, so longer bonds may be left out.", "The remaining notes are on the crystal's structure and ground state.", "In our tests on thirteen oxides of pentavalent V, the gap in r²SCAN was from 13% narrower than the measured one to 30% wider, and more often wider."], "caution": "Some of these results are doubtful; see the notes after them.", "structure": {"cell": {"a": 7.604, "b": 9.711, "c": 4.994, "beta": 101.29}, "sites": [["Sr", "4g", 0, 0.3012, 0], ["V", "4i", 0.2186, 0, 0.4168], ["O", "2c", 0, 0, 0.5], ["O", "4i", 0.3717, 0, 0.7096], ["O", "8j", 0.2408, 0.143, 0.2331]], "relaxed_in": "r²SCAN", "starting_structure": "a calculated one from the Alexandria database"}, "values": {"host_band_gap_eV": 7.05, "stable_charges": [1, 0], "transition_levels": [{"charges": "+1/0", "above_valence_band_eV": 3.67, "below_conduction_band_eV": 3.39}]}, "ground_state": {"method": "r²SCAN", "program": "our DFT code", "energy_above_hull_meV_per_atom": 26, "magnetic_order": "none"}, "notes_on_the_results": {"notes": ["VASP then ran DD-RSH-CAM on three of the defect's structures and on the perfect cell, with the atoms held. Those are the states that were stable in r²SCAN or might become so, and the hybrid hasn't tested any other charge. The valence-band top is the perfect cell's highest level, moved by r²SCAN's step from its k-point to the true top, and the gap of 7.1 eV is DD-RSH-CAM's by our DFT code. DD-RSH-CAM's share of exact exchange falls from 100% at short range to 30% at long range, which is the inverse of the crystal's electronic permittivity, and is half way between at 0.4 Å. Where a band edge is made of d levels whose shell isn't full, DD-RSH-CAM's gap can be far too wide: by 1 to 3 eV in the monoxides from MnO to NiO (Liu et al., 2020, J. Phys.: Condens. Matter 32, 015502). In our tests it is 0.7 eV too wide in TiO₂, whose shell is empty, and in LiCoO₂, whose cobalt has no moment, it is 6.5 eV where HSE06 gives 4.2. Our DFT code then ran each of VASP's DD-RSH-CAM supercells again, with its own PAW files, starting from VASP's spins, and sought no other spin. The hybrid's energies and forces, the potentials for its size corrections and the perfect cell's levels are all our DFT code's. VASP's runs give only the shapes and heights of the defect's orbitals, which decide whether a state counts, and the atoms' shares of the spin.", "As the Fermi level rises through the gap, the defect's charge goes from +1 to 0. (+1/0) lies 3.67 eV above the valence-band top and 3.39 eV below the conduction-band bottom. No negative state was found to be stable in the gap.", "Counting from the valence-band top, the study from r²SCAN's energies, in HSE06's gap of 4.9 eV, has (+1/0) at 3.42 eV; (0/−1) at 4.69 eV. That puts (+1/0) 1.48 eV and (0/−1) 0.21 eV below HSE06's conduction-band bottom.", "At a charge of +1, it has 1 O at 1.04 Å. At a charge of 0, with one unpaired electron and 94% of the atoms' spin on one V, it has 1 O at 1.01 Å.", "At a charge of 0, DD-RSH-CAM leaves a force of 1.8 eV/Å, net of any in the perfect cell, on an atom, so that state might gain up to some tenths of an eV by relaxing.", "The remaining notes are on the crystal's structure and ground state.", "The crystal lies 26 meV per atom above another structure of this formula, in space group P4_1."]}, "run_times": {"this_property": ["Our DFT code, r²SCAN DFPT permittivity and Born charges with their ground state (11 atoms, 48 k-points, further k-points of its own for the field's response): 10 s on 16 vCPUs (AMD EPYC).", "Our DFT code, RPA@r²SCAN dielectric matrix at one q-point with its ground state (11 atoms, 3 k-points, 754 empty bands, 150 eV screening cutoff): 10 s on 16 vCPUs (AMD EPYC).", "Our DFT code, DD-RSH-CAM single point (11 atoms, 36 k-points): 31 s on 16 vCPUs (AMD EPYC).", "Our DFT code, DD-RSH-CAM's screened stand-in single point with band energies (11 atoms, 36 k-points, bands at 4 k-points): 42 s on 16 vCPUs (AMD EPYC).", "Our DFT code, r²SCAN single point (11 atoms, 48 k-points): 9 s on 4 vCPUs (AMD EPYC).", "Our DFT code, HSE06 single point with band energies (11 atoms, 36 k-points, bands at 4 k-points): 41 s on 16 vCPUs (AMD EPYC).", "Our DFT code, r²SCAN single point with band energies (11 atoms, 135 k-points, bands at 4 k-points): 10 s on 4 vCPUs (AMD EPYC).", "Our DFT code, r²SCAN DFPT Γ-point phonons, permittivity and Born charges with their ground state (11 atoms, 48 k-points, further k-points of its own for the field's response): 23 s on 16 vCPUs (AMD EPYC).", "pydefect, finite-size charge corrections, 15 runs: 2 to 3 s each on 4 vCPUs, summing to 33 s.", "Our DFT code, DD-RSH-CAM single point of a supercell, 4 runs (1 k-point): from 1.7 min (56 atoms) to 17 min (56 atoms, spin-polarised) on 4 vCPUs (Intel Xeon), summing to 24 min.", "Its runs, timed or not, include those on the perfect crystal, and the semilocal search for the defect's structures."]}}